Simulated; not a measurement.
{"series": "V in elemental metals, on the host's site", "what_changes": "the host", "about": "These values are gathered from the members' own records, and the series may have further members that aren't given here. A pair of members is compared in the methods that have both. The methods disagree on it if two put it in opposite orders, each by more than any stated margin, and it's otherwise too close to tell if one is within that margin. Signs are counted likewise. A percentage is null where the mean size is within the margin. Agreement between methods doesn't show that they're right.", "quantities": [{"quantity": "the solution energy from the guest's element, with the replaced atom going to its own pure element, in eV", "methods_and_checks": [{"for": ["fcc Co", "Pd"], "about": "The other methods are single points. These solution energies haven't been checked against measurements."}, {"for": ["Zr", "Hf", "β-W", "Re", "Os"], "about": "Calculated in the DFT code at 0 K, at r²SCAN's structures, which began from a learned potential's search. The other methods are single points. These solution energies haven't been checked against measurements."}], "members": [{"member": "fcc Co"}, {"member": "Zr", "r²SCAN": 0.8, "PBEsol": 1.09, "RPBE": 0.91, "optB86b-vdW": 1.04}, {"member": "Pd"}, {"member": "Hf", "r²SCAN": 0.76, "PBEsol": 1.08, "RPBE": 0.9, "optB86b-vdW": 1.03}, {"member": "β-W", "r²SCAN": -0.26, "PBEsol": -0.21, "RPBE": -0.23, "optB86b-vdW": -0.22}, {"member": "Re", "r²SCAN": 0.35, "PBEsol": 0.35, "RPBE": 0.31, "optB86b-vdW": 0.31}, {"member": "Os", "r²SCAN": -0.9, "PBEsol": -0.81, "RPBE": -0.83, "optB86b-vdW": -0.86}]}, {"quantity": "the migration barrier of the guest and a vacancy as a pair, along the easiest direction, in eV", "methods_and_checks": [{"for": ["fcc Co", "Pd"], "about": "The other methods are single points. In metals, solutes' activation energies by vacancies were on average 6% off the measured ones, and their differences 74%. That misses our mark for the differences."}, {"for": ["Zr", "Hf", "β-W", "Re", "Os"], "about": "Calculated in the DFT code at 0 K, at r²SCAN's structures, which began from a learned potential's search. The other methods are single points. In metals, solutes' activation energies by vacancies were on average 6% off the measured ones, and their differences 74%. That misses our mark for the differences."}], "members": [{"member": "fcc Co"}, {"member": "Zr", "r²SCAN": 0.68, "PBEsol": 0.68, "RPBE": 0.65, "optB86b-vdW": 0.66}, {"member": "Pd"}, {"member": "Hf", "r²SCAN": 0.74, "PBEsol": 0.78, "RPBE": 0.72, "optB86b-vdW": 0.76}, {"member": "β-W", "r²SCAN": 2.86, "PBEsol": 2.63, "RPBE": 2.66, "optB86b-vdW": 2.59}, {"member": "Re", "r²SCAN": 1.46, "PBEsol": 1.56, "RPBE": 1.43, "optB86b-vdW": 1.53}, {"member": "Os", "r²SCAN": 3.09, "PBEsol": 3.14, "RPBE": 2.9, "optB86b-vdW": 2.99}]}, {"quantity": "the activation energy with equilibrium vacancies, in eV", "methods_and_checks": [{"for": ["fcc Co", "Pd"], "about": "The other methods are single points. In metals, solutes' activation energies by vacancies were on average 6% off the measured ones, and their differences 74%. That misses our mark for the differences."}, {"for": ["Zr", "Hf", "β-W", "Re", "Os"], "about": "Calculated in the DFT code at 0 K, at r²SCAN's structures, which began from a learned potential's search. The other methods are single points. In metals, solutes' activation energies by vacancies were on average 6% off the measured ones, and their differences 74%. That misses our mark for the differences."}], "members": [{"member": "fcc Co"}, {"member": "Zr", "r²SCAN": 2.88, "PBEsol": 2.82, "RPBE": 2.66, "optB86b-vdW": 2.8}, {"member": "Pd"}, {"member": "Hf", "r²SCAN": 3.2, "PBEsol": 3.07, "RPBE": 2.91, "optB86b-vdW": 3.02}, {"member": "β-W", "r²SCAN": 6.67, "PBEsol": 6.47, "RPBE": 6.18, "optB86b-vdW": 6.28}, {"member": "Re", "r²SCAN": 4.58, "PBEsol": 4.93, "RPBE": 4.45, "optB86b-vdW": 4.74}, {"member": "Os", "r²SCAN": 6.4, "PBEsol": 6.66, "RPBE": 6.01, "optB86b-vdW": 6.34}]}, {"quantity": "the binding energy of the lowest pair of the guest and a vacancy, positive where they attract, in eV", "methods_and_checks": [{"for": ["fcc Co", "Pd"], "about": "The other methods are single points. In metals, solutes' activation energies by vacancies were on average 6% off the measured ones, and their differences 74%. That misses our mark for the differences."}, {"for": ["Zr", "Hf", "β-W", "Re", "Os"], "about": "Calculated in the DFT code at 0 K, at r²SCAN's structures, which began from a learned potential's search. The other methods are single points. In metals, solutes' activation energies by vacancies were on average 6% off the measured ones, and their differences 74%. That misses our mark for the differences."}], "members": [{"member": "fcc Co"}, {"member": "Zr", "r²SCAN": 0.09, "PBEsol": 0.03, "RPBE": 0.04, "optB86b-vdW": 0.03}, {"member": "Pd"}, {"member": "Hf", "r²SCAN": 0.06, "PBEsol": 0.06, "RPBE": 0.05, "optB86b-vdW": 0.06}, {"member": "β-W", "r²SCAN": -0.05, "PBEsol": -0.09, "RPBE": -0.05, "optB86b-vdW": -0.08}, {"member": "Re", "r²SCAN": 0.14, "PBEsol": 0.12, "RPBE": 0.11, "optB86b-vdW": 0.12}, {"member": "Os", "r²SCAN": -0.03, "PBEsol": -0.03, "RPBE": -0.03, "optB86b-vdW": -0.04}]}]}